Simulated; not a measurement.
{"material": "amorphous Ge₂₈Se₃₉Te₃₃", "family": "selector and phase-change alloys", "design": {"base": "Se", "second": "Te", "second_percent": 33, "third": "Ge", "third_percent": 28, "fourth": null, "fourth_percent": 0}, "nominal_atomic_percent": {"Ge": 28.0, "Se": 39.0, "Te": 33.0}, "method": "One cell of this glass, which learned potentials quenched from the melt and DFT then relaxed. One cell's values scatter about the glass's. The melts were cooled under a load, which was chosen to bring six trial glasses near their measured densities. So fast a quench leaves more disorder than a real glass has, and the composition may really crystallise or unmix. VASP then calculated the cells in r²SCAN+rVV10 at one k-point, without spin. A cell counts as relaxed if no force is over 0.15 eV/Å. A learned potential proposes how the ions follow a strain or a field, and directions in which it slides are pinned. That can leave one cell's modulus a fifth too high. The moduli are Voigt's averages, an upper bound. Neighbours are counted within 0.4 Å of the sum of their covalent radii but not across four-membered rings, and their means are over the atoms. The mean bond length averages each kind of bond's median. The formation energy is from the elements' crystals and molecules, whose runs had their own cutoff and k-meshes, with no correction. The electrons' responses are plain r²SCAN's. The spectrum is of independent electrons on a finer mesh, with the empty bands raised by HSE06's shift. Tauc's line is fitted where α is 100,000 to 400,000 per cm. The index is at 1550 nm, from that spectrum alone. The index leaves out the defects' absorption, below the Tauc gap or under 0.25 eV in r²SCAN. A nearly gapless cell's index can be a fifth from the others'.", "check_against_measurements": {"summary": "Against measurements on chalcogenide films and glasses, this method's mean error, and its root-mean-square error in a change, were: density 3% low and 4% (32 cases, and 1 with no value); Young's modulus 14% low and 20% (32 cases); index 7% high and 11% (18 cases); dielectric constant κ 4% high and 24% (8 cases, and 2 with no value); Tauc gap 22% low and 29% (27 cases). Over amorphous materials of all sorts, they were 1% high and 2% for 50 bond lengths, and 1% high and 13% for 53 coordination numbers. Between like materials the Tauc gap did no better than predicting no change. There were too few cases to judge dielectric constant κ. No formation energy or thermal conductivity was compared.", "properties": {"density": {"bar": "met", "least_change_taken_as_resolved": "10%"}, "Young's modulus": {"bar": "missed, with an error in a change of 20%, against a bar of 13% and 44% for predicting no change", "least_change_taken_as_resolved": "22%"}, "refractive index": {"bar": "missed, with an error in a change of 11%, against a bar of 3.5% and 22% for predicting no change", "least_change_taken_as_resolved": "13%"}, "mean bond length": {"bar": "missed, with an error in a change of 2.7% among films, against a bar of 2% and 22% for predicting no change", "least_change_taken_as_resolved": "4%"}, "mean coordination number": {"bar": "missed, with an error in a change of 13% (15% among films), against a bar of 10% and 69% for predicting no change", "least_change_taken_as_resolved": "17%"}}, "failed": {"Tauc gap, between like materials": "an error in a change of 29%, against a bar of 9% and 24% for predicting no change"}}, "atoms_in_the_cell": {"Ge": 28, "Se": 39, "Te": 33}, "density_g_per_cm3": 4.761, "youngs_modulus_gpa": 18.182, "mean_coordination": 2.58, "mean_bond_length_angstrom": 2.506, "formation_energy_ev_per_atom": -0.087, "bulk_modulus_gpa": 13.933, "shear_modulus_gpa": 7.088, "failures": [], "structure_from_the_learned_potential": {"cubic_cell_side_angstrom": 14.835, "positions_angstrom": {"Ge": [[6.383, 14.449, 14.636], [6.783, 1.792, 2.01], [1.568, 12.88, 6.302], [6.247, 6.795, 1.016], [14.603, 10.416, 14.238], [0.788, 4.584, 10.747], [6.823, 11.889, 12.749], [0.878, 0.494, 0.437], [10.196, 8.09, 8.812], [1.652, 6.982, 13.384], [9.179, 13.485, 6.099], [3.756, 8.702, 8.946], [14.518, 14.608, 3.821], [11.809, 8.615, 2.903], [4.838, 2.063, 4.365], [11.65, 5.15, 3.16], [13.897, 6.662, 0.638], [12.668, 5.174, 10.254], [4.02, 5.614, 3.819], [10.863, 10.177, 6.033], [11.281, 1.671, 4.823], [1.117, 11.364, 8.914], [14.32, 12.118, 10.59], [10.918, 11.689, 9.466], [7.688, 10.777, 0.984], [7.752, 4.787, 14.076], [4.69, 2.077, 7.904], [4.078, 7.536, 6.153]], "Se": [[9.572, 0.99, 6.382], [11.059, 9.233, 0.737], [11.901, 5.394, 0.754], [11.343, 12.349, 7.075], [7.73, 14.05, 12.638], [7.586, 0.267, 9.133], [0.132, 11.046, 6.773], [2.441, 7.282, 4.444], [4.444, 5.292, 1.541], [6.896, 3.178, 3.957], [6.102, 6.434, 13.466], [4.695, 0.717, 2.432], [0.55, 1.572, 2.524], [0.663, 12.032, 12.699], [11.685, 3.053, 9.752], [13.785, 4.55, 12.278], [2.644, 5.789, 11.599], [1.127, 5.513, 0.403], [4.338, 9.773, 6.891], [3.565, 6.473, 8.21], [6.351, 3.774, 7.528], [1.697, 9.317, 9.928], [5.873, 6.401, 5.074], [2.777, 13.002, 8.347], [5.614, 11.966, 0.012], [12.301, 10.532, 4.193], [10.189, 3.288, 3.394], [0.434, 0.127, 6.044], [10.365, 7.041, 3.908], [14.554, 5.719, 8.921], [9.142, 10.144, 9.525], [3.018, 3.593, 4.634], [12.676, 10.429, 10.452], [1.499, 2.394, 10.184], [11.923, 8.441, 7.246], [4.897, 0.503, 6.124], [8.396, 5.78, 1.295], [14.058, 7.84, 2.7], [11.104, 6.931, 10.721]], "Te": [[8.333, 9.9, 13.31], [3.564, 14.686, 13.079], [7.192, 6.52, 10.34], [7.974, 7.122, 7.786], [5.283, 0.754, 10.077], [9.842, 1.86, 14.192], [8.362, 9.963, 5.438], [7.406, 12.826, 7.89], [1.724, 9.594, 1.016], [13.898, 4.941, 4.437], [2.238, 3.019, 7.782], [2.468, 13.296, 0.473], [8.54, 12.304, 3.772], [12.366, 2.005, 0.344], [2.259, 2.202, 13.898], [6.278, 2.654, 14.405], [5.141, 11.804, 10.774], [0.573, 12.302, 2.892], [12.992, 3.061, 6.264], [13.38, 14.45, 9.906], [10.805, 13.965, 10.732], [5.985, 9.029, 2.169], [10.045, 3.978, 8.056], [3.312, 8.94, 13.741], [12.394, 11.444, 0.431], [11.967, 14.293, 3.62], [8.624, 14.797, 1.758], [9.715, 4.17, 12.462], [3.003, 12.507, 4.189], [5.496, 8.983, 10.882], [13.514, 14.548, 14.097], [13.949, 8.068, 13.12], [7.766, 3.618, 9.705]]}}, "structure_relaxed_by_dft": {"cubic_cell_side_angstrom": 14.816, "positions_angstrom": {"Ge": [[6.542, 14.515, 14.797], [6.803, 1.973, 1.993], [1.688, 13.003, 6.235], [6.075, 6.766, 0.962], [14.715, 10.232, 14.148], [0.866, 4.384, 10.791], [6.457, 11.81, 13.229], [0.76, 0.582, 0.401], [10.293, 8.002, 8.733], [2.015, 6.754, 13.641], [9.199, 13.471, 6.173], [3.802, 8.835, 8.793], [14.507, 14.642, 3.791], [11.813, 8.573, 2.781], [4.867, 1.997, 4.401], [11.627, 5.151, 3.187], [13.921, 6.492, 0.62], [12.695, 5.014, 10.26], [4.004, 5.488, 3.781], [10.889, 10.122, 5.951], [11.251, 1.688, 4.823], [1.14, 11.421, 8.815], [14.317, 12.089, 10.512], [10.931, 11.61, 9.383], [7.679, 10.54, 1.302], [7.663, 4.883, 13.961], [4.746, 2.061, 7.924], [4.038, 7.533, 6.033]], "Se": [[9.564, 1.015, 6.413], [11.052, 9.077, 0.591], [11.867, 5.31, 0.787], [11.379, 12.314, 6.996], [7.511, 13.844, 12.647], [7.66, 0.366, 9.205], [0.218, 11.162, 6.637], [2.394, 7.151, 4.351], [4.411, 5.123, 1.494], [6.906, 3.18, 4.072], [5.96, 6.497, 13.378], [4.727, 0.828, 2.352], [0.501, 1.654, 2.51], [0.593, 12.019, 12.66], [11.628, 2.945, 9.708], [13.791, 4.313, 12.271], [2.719, 5.562, 11.607], [1.005, 5.135, 0.504], [4.276, 9.807, 6.646], [3.574, 6.567, 8.145], [6.367, 3.733, 7.535], [1.719, 9.358, 9.789], [5.841, 6.34, 5.014], [2.827, 13.047, 8.336], [5.8, 12.186, 0.729], [12.213, 10.546, 4.036], [10.149, 3.315, 3.408], [0.456, 0.229, 6.004], [10.351, 7.066, 3.882], [14.594, 5.511, 8.929], [9.197, 10.016, 9.515], [3.032, 3.505, 4.702], [12.73, 10.363, 10.292], [1.546, 2.171, 10.174], [12.009, 8.421, 7.146], [4.936, 0.426, 6.154], [8.285, 5.896, 1.216], [14.097, 7.852, 2.567], [11.175, 6.858, 10.644]], "Te": [[8.165, 9.914, 13.513], [3.401, 0.029, 12.967], [6.962, 6.823, 10.115], [8.135, 6.989, 7.623], [5.308, 0.721, 10.078], [9.74, 1.972, 14.18], [8.326, 9.996, 5.533], [7.523, 12.835, 8.088], [2.1, 9.74, 0.767], [13.878, 4.931, 4.447], [2.283, 2.958, 7.831], [2.456, 13.45, 0.391], [8.56, 12.248, 3.867], [12.325, 2.051, 0.291], [1.978, 2.381, 13.829], [6.33, 2.65, 14.252], [4.086, 11.806, 12.104], [0.573, 12.324, 2.902], [12.906, 3.114, 6.284], [13.319, 14.407, 9.883], [10.783, 13.811, 10.741], [5.597, 8.976, 2.119], [9.992, 4.047, 8.101], [3.474, 9.221, 13.257], [12.453, 11.232, 0.324], [11.946, 14.313, 3.593], [8.685, 0.122, 1.758], [9.652, 4.242, 12.373], [3.04, 12.75, 4.029], [5.724, 9.309, 10.485], [13.39, 14.475, 14.125], [14.213, 7.809, 13.101], [7.81, 3.638, 9.825]]}}, "run_times": ["melt and quench on a learned NEP in LAMMPS, and an anneal on PET-MAD-S 1.6, 6 runs (100 atoms): 1,744 to 1,828 s each on 4 vCPUs (AMD EPYC).", "r²SCAN+rVV10 relaxation in VASP, 6 runs (100 atoms): 494 to 1,446 s each on 16 vCPUs (AMD EPYC, Intel Xeon).", "r²SCAN response to a field in VASP, 4 runs (100 atoms): 2,723 to 3,867 s each on 16 vCPUs (AMD EPYC).", "r²SCAN+rVV10 force constants in VASP, 4 runs (100 atoms): 747 to 1,000 s each on 16 vCPUs (AMD EPYC).", "r²SCAN+rVV10 elastic constants in VASP, 6 runs (100 atoms): 842 to 1,830 s each on 16 vCPUs (AMD EPYC, Intel Xeon).", "HSE06 levels in VASP, 4 runs (100 atoms): 179 to 280 s each on 16 vCPUs (AMD EPYC).", "r²SCAN optical spectrum in VASP, 4 runs (100 atoms): 497 to 1,348 s each on 16 vCPUs (AMD EPYC, Intel Xeon)."]}